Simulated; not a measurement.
{"formula": "Cm2Tl3Pb3", "space_group": "Pmmm", "property": "electric field gradients and quadrupole couplings", "method": {"name": "r²SCAN", "program": "dft", "known_error": "In our tests on 74 crystals, none a known magnet or with a U, 83 quadrupole couplings lay typically 10% from the measured ones, but small ones can be far off, and in four salts with nearly degenerate d orbitals Fe's Mössbauer splittings were mostly 1.6 to 3 times too large."}, "notes": ["The gradients are for atoms at rest. Vzz is the tensor's principal value of largest size. A site's number counts its element's sites in the structure's order.", "Spin–orbit coupling is left out, which can move the gradients at and beside Cm, Tl and Pb. In our tests it moved some heavy elements' by next to nothing, and Bi's in Bi₂Se₃ by over half.", "The gradients are those of the magnetic state, whose order, uneven filling of the orbitals or slight distortion can give a site a gradient or an asymmetry that the structure's symmetry forbids. Where it makes a site's atoms differ, the largest is given.", "The remaining notes are on the crystal's structure and ground state.", "Nearly all the compounds of Cm from which the hull is built are copies of like elements' compounds, so a missing competing phase is likelier than usual.", "r²SCAN can choose the wrong magnetic order in a metal."], "caution": "Some of these results are doubtful; see the notes after them.", "values": {"sites": {"Cm": {"Vzz_1e21_V_per_m2": null}, "Tl1": {"Vzz_1e21_V_per_m2": 22.9, "asymmetry": 0.3}, "Tl2": {"Vzz_1e21_V_per_m2": 21.2, "asymmetry": 0.09}, "Tl3": {"Vzz_1e21_V_per_m2": 19.9, "asymmetry": 0.04}, "Pb1": {"Vzz_1e21_V_per_m2": 41.5, "asymmetry": 0.41, "Vzz_axis": "along a"}, "Pb2": {"Vzz_1e21_V_per_m2": 39.1, "asymmetry": 0.11, "Vzz_axis": "along c"}}}, "structure": {"cell": {"a": 4.84, "b": 4.812, "c": 9.679}, "sites": [["Cm", "2q", 0, 0, 0.2529], ["Tl", "1b", 0.5, 0, 0], ["Tl", "1d", 0.5, 0, 0.5], ["Tl", "1e", 0, 0.5, 0], ["Pb", "1g", 0, 0.5, 0.5], ["Pb", "2t", 0.5, 0.5, 0.2478]], "relaxed_in": "r²SCAN", "starting_structure": "a calculated one, made by putting other elements into a structure from the Materials Project or the Crystallography Open Database, with its cell estimated from like compounds, by learned potentials and a fit to DFT's volumes"}, "ground_state": {"method": "r²SCAN", "program": "dft", "energy_above_hull_meV_per_atom": 0, "magnetic_order": "antiferromagnetic"}, "notes_on_the_results": {"notes": ["In 10²¹ V/m², Vzz comes out as −1.15 (asymmetry 0.23) at Cm. That isn't given as a value, since the f shell may be partly filled, and this calculation can't be relied on for which of its orbitals are filled.", "By Löwdin's projections, Pb1's p orbital along the axis of Vzz holds 0.66 electrons, and the two across it 0.87 each on average; Pb2's p orbital along the axis of Vzz holds 0.66 electrons, and the two across it 0.87 each on average. These counts move charge from anions to cations, so they compare only between sites with like neighbours, and to about 0.03 electron. In our tests such counts followed large changes of a gradient, but not always those of about 10%.", "At Tl1, Tl2 and Tl3, a coarser mesh of k-points may change the gradient by up to a quarter, or by 0.04 × 10²¹ V/m² where it is small.", "We haven't compared a gradient at Tl1, Tl2, Tl3, Pb1 and Pb2 with measurement, so the known error doesn't cover it."]}, "run_times": {"this_property": ["r²SCAN single point with electric field gradients, 2 runs (16 atoms, spin-polarised): 74 s (192 k-points) and 80 s (450 k-points) on 16 vCPUs (Intel Xeon).", "r²SCAN single point (16 atoms, 192 k-points, spin-polarised): 94 s on 16 vCPUs (Intel Xeon).", "Together these used 66 vCPU-minutes."]}}